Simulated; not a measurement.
{"formula": "Sr6RhAu3", "space_group": "P2_1/c", "property": "orbital make-up of the electronic states", "method": {"name": "r²SCAN, with Löwdin's projections of the states", "program": "our DFT code", "known_error": "In our tests on 61 crystals, our DFT code and VASP agreed within 0.05 eV on a centre and 1 point on a share nine times in ten, but another choice of orbitals often changes a share by 10 to 60% of itself, and typically moves a centre by 0.1 eV, or by 0.3 for an early metal's d and 0.7 for a metal's p."}, "notes": ["Our DFT code projects the states on free atoms' orbitals, made orthogonal by Löwdin's method, and our own script averages over energy, so counts and shares are approximate.", "A shell's centre is the mean energy of the middle 80% of its filled states, over all its element's atoms, and its marks are the means around their 10% and 90% points. Its count includes its share of the bonds, so a formally empty shell has one too.", "Energies are from the Fermi level, and states are counted down to −12 eV. A shell may have gaps between its marks, so its centre is a mean and needn't be a level. Weight in a distant band can pull a mark far out, and the centre too.", "Densities of states are of both spins, and are converged to about 5%, except beside narrow peaks and in dips. Those at the Fermi level are averaged over about 0.1 eV, so beside a steep edge they take in its tail.", "The rest of the states lies in shells that aren't named, such as most elements' outer s, or in no orbital, as between the atoms. Most metals' empty p shells aren't projected on, so their neighbours' counts and shares take in part of that weight.", "The empty d shell of Sr is projected on for the shares, and not for the counts.", "The d shell of Sr is wide enough to take in part of the neighbours' states, so its weight at the Fermi level can be too high.", "These states are calculated without spin–orbit coupling, which would split Au 5d."], "values": {"filled_shells": {"Rh 4d": {"electrons_per_atom": 9.2, "centre_eV": -1.68, "lower_mark_eV": -1.8, "upper_mark_eV": -1.5}, "Au 5d": {"electrons_per_atom": 9.9, "centre_eV": -4.59, "lower_mark_eV": -4.9, "upper_mark_eV": -4.4}}, "states_at_the_fermi_level_per_eV_per_atom": 0.46, "mean_states_per_eV_per_atom_in_ranges_from_the_fermi_level": {"−1.5 to 0 eV": 0.41, "−0.3 to 0 eV": 0.51, "0 to 0.3 eV": 0.55, "0 to 1.5 eV": 0.78}, "shares_at_the_fermi_level_percent": {"Sr 4d": 57, "Rh 4d": 3, "Au 5d": 1, "the rest": 39}, "states_at_the_fermi_level_per_eV_per_atom_of_its_element": {"Sr 4d": 0.44, "Rh 4d": 0.12, "Au 5d": 0.019}}, "structure": {"cell": {"a": 7.548, "b": 8.236, "c": 13.141, "beta": 122.78}, "sites": [["Sr", "4e", 0.0876, 0.0531, 0.2434], ["Sr", "4e", 0.2372, 0.6904, 0.0745], ["Sr", "4e", 0.382, 0.1713, 0.0645], ["Rh", "2a", 0, 0, 0], ["Au", "2d", 0.5, 0, 0.5], ["Au", "4e", 0.3072, 0.1091, 0.7588]], "relaxed_in": "r²SCAN", "starting_structure": "a calculated one from the Alexandria database"}, "ground_state": {"method": "r²SCAN", "program": "our DFT code", "energy_above_hull_meV_per_atom": 38, "magnetic_order": "none"}, "notes_on_the_results": {"notes": ["Within 1.5 eV of the Fermi level the density of states, per eV and atom and averaged over about 0.1 eV, is highest (1.37) at the lower end of that range. Within 1.5 eV of the Fermi level it is lowest (0.096) at −1.35 eV."]}, "run_times": {"this_property": ["Our DFT code, r²SCAN single point with density of states, 2 runs (20 atoms, 100 k-points, 432-point k-mesh for the density of states): 1.7 to 3.9 min each on 16 vCPUs.", "Of these, the runs added for the analysis of the shells (methods run: r²SCAN) used 63 vCPU-minutes.", "Of these, the runs added for the analysis of the Fermi level (methods run: r²SCAN) used 27 vCPU-minutes.", "A calculation may also rest on runs that weren't added for it."]}}